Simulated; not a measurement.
{"formula": "Nb2MnPd", "space_group": "P4/mmm", "property": "magnetocrystalline anisotropy and orbital moments", "method": {"name": "r²SCAN with spin–orbit coupling, in the projected form, by second variation, summed by tetrahedra", "program": "dft", "known_error": "On 20 ferromagnetic metals in our tests, given their measured structures and orders, it had the measured easy direction for 16 and the anisotropy constant within a factor of two for 10, but another order can reverse its sign. r²SCAN has no unique form for spins that can tilt. On 60 random magnets with small cells, in the DFT code but with smearing, older PAW data and coarser k-meshes, the spin–orbit part in its multicollinear form, which we trust less, differed from the projected form's by a median of 21%, and had the other sign for 6. In the projected form, second variation came within 10% of self-consistent runs for 56 of the 58 of those that had both."}, "notes": ["The anisotropy is for 0 K, and includes the dipolar energy. We haven't tested the orbital moments against measurements.", "The remaining notes are on the crystal's structure and ground state.", "r²SCAN can give a metal moments that are too large, or that the real one lacks, and can choose the wrong order."], "structure": {"cell": {"a": 2.829, "c": 8.057}, "sites": [["Nb", "2g", 0, 0, 0.2449], ["Mn", "1c", 0.5, 0.5, 0], ["Pd", "1d", 0.5, 0.5, 0.5]], "relaxed_in": "r²SCAN", "starting_structure": "a calculated one from the Alexandria database"}, "values": {"anisotropy_constant_MJ_per_m3": -0.51, "anisotropy_energy_meV_per_magnetic_atom": -0.21, "easy_plane_at_right_angles_to": "c", "direction_is_clear_of_the_k_point_error": true, "orbital_moments_μB": {"spins along c": {"Nb": 0.003}, "spins along a": {"Nb": 0.0}}}, "ground_state": {"method": "r²SCAN", "program": "dft", "energy_above_hull_meV_per_atom": 129, "magnetic_order": "antiferromagnetic"}, "notes_on_the_results": {"notes": ["In the calculated order, spins are parallel out to 8.00 Å, and opposed in all of the Mn–Mn pairs at 8.06 Å and in none at 8.49 Å. The real crystal's pattern can be another.", "Spin–orbit coupling is added to the collinear state by second variation. In r²SCAN the spin moments within atomic spheres are Nb ±0.10, Mn ±3.50 μB.", "The spins lie in the plane at right angles to c. Along c they cost 0.207 meV per magnetic atom more, so K = −0.51 MJ/m³, to within about 0.01 from the k-points and how they are summed.", "In meV per magnetic atom, the energy along a less that along c is made of −0.021 from spin–orbit coupling in second variation with smearing, −0.002 from removing the smearing and −0.184 from the dipolar fields between the atoms (without a sample's shape). Half the change in each element's spin–orbit energy is Nb +0.019, Mn +0.001, Pd −0.049. That splits what two elements cause together equally between them, and would add up to the first part if second order were exact. Here the shares add up to −0.028, which is far from it, so they are at best a rough guide to which element causes the anisotropy.", "Orbital moments are means over a site's atoms, projected on orthogonalised (Löwdin) atomic orbitals, in second variation, and positive where parallel to the atom's spin.", "The dipolar part is summed over the spin density of the run without spin–orbit coupling. It leaves out each atom's field on itself, taking an atom to be all the points that lie nearest to it.", "In its projected form, r²SCAN sees the spin density only along the direction that is being tested, so a tilt of the spins away from that direction has no exchange field.", "The finest k-mesh has 4,056 points. The directions' energies are summed on it by tetrahedra, which have no smearing but converge more slowly with the k-mesh. The density, the spin and orbital moments and the elements' shares have a Gaussian smearing of 0.1 eV. The PAW data and the cutoff, of 528 eV, are the defaults of the DFT code."]}, "run_times": {"this_property": ["r²SCAN single point (8 atoms, 507 k-points, spin-polarised): 26 s on 4 vCPUs (Intel Xeon).", "NumPy and SciPy, dipolar sum over the spin density: 4 s on 4 vCPUs (Intel Xeon).", "r²SCAN single point with force-theorem magnetic anisotropy, continued from the converged state (8 atoms, 507 k-points, 4,056-point k-mesh for the non-self-consistent bands, spin-polarised): 3.5 min on 4 vCPUs (Intel Xeon).", "Together these used 16 vCPU-minutes."]}}